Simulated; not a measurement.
{"material": "Ge/AlAs₀.₆₂₅P₀.₃₇₅ on GaAs₀.₉₃₇₅P₀.₀₆₂₅(110)", "family": "junctions between semiconductors of different families", "design": {"substrate": "GaAs0.9375P0.0625", "face": "110", "first": "Ge", "second": "AlAs0.625P0.375"}, "junction": "Ge/AlAs₀.₆₂₅P₀.₃₇₅ on GaAs₀.₉₃₇₅P₀.₀₆₂₅(110)", "substrate": "GaAs0.9375P0.0625", "face": "110", "method": "VASP. Each layer is strained to the substrate's lattice and relaxed in r²SCAN+rVV10. Its band edges are HSE06's, plus the shift that spin–orbit coupling gives the valence edge in r²SCAN. A superlattice of the two, relaxed in r²SCAN, lines them up. An alloy's conduction edge is the centre of its lowest unfolded valley. Its valence edge comes from the centre of its cell's three top levels, split again by the standard three-band formula, with its parents' calculated splitting under this strain and the cell's own strength of spin–orbit coupling.", "check_against_measurements": {"summary": "Against 14 measured junctions between families, the barrier for holes missed by 0.38 eV on average and by up to 0.75. Ten have germanium or its tin alloy as one side, six of them from one laboratory, and all ten steps came out too large in size. Only two join a III–V to a II–VI, and both came out about 0.2 eV too small. The other two, with silicon and copper chloride, came out 0.6 eV too small, and silicon-rich layers were left out of these rules after that was seen. Ten were measured on (001), where the offset depends on the interface's make-up, and all were calculated on (110). Barriers for electrons missed by 0.34 on average, their changes were no better than predicting none, and the gaps weren't scored.", "properties": {"barrier for holes": {"bar": "missed, with values 0.38 eV off on average against a bar of 0.34, though its error in a change is 0.17 where predicting no change has 0.49", "least_change_taken_as_resolved": "0.65 eV"}}, "failed": {"barrier for electrons": "an error in a change of 0.34 eV, against a bar of 0.17 and 0.33 for predicting no change"}}, "limits": "The atoms are at rest and the interfaces abrupt. Each layer is taken as coherent and uniform, whether or not it could be grown so. This method's gaps are mostly too small, by up to about 0.3 eV in cubic III–V compounds, 0.5 in cubic II–VI ones and 0.9 in ZnO, so it can close a narrow gap that is really open. Real interfaces between families mix and dope each other, which is left out. Against the centre of the top levels in cells of 256 atoms, in r²SCAN without spin–orbit coupling, an alloy's valence edge was mostly within 0.04 eV, but up to 0.12 too low in alloys of very unlike anions, whose highest, partly localised level lay up to 0.18 above it. The small cell also mixes the valleys, so the conduction edge can lie 0.3 eV above the cell's lowest level, and is then uncertain by about 0.1.", "definition": "A barrier is the step in energy that a carrier meets in passing from the first layer into the second, as the mean of the superlattice's two interfaces. For electrons it is the second layer's conduction edge less the first's, and for holes the first layer's valence edge less the second's.", "barriers_eV": {"HSE06": {"electrons": -0.111, "holes": 1.364}, "HSE06 with spin–orbit coupling": {"electrons": -0.111, "holes": 1.41}}, "alignment_as_calculated": "of type II, with electrons in the second layer and holes in the first, whose edges lie 0.59 eV apart (within the method's error of touching), though its smaller barrier is near enough to zero for the method's error to change the type", "first_layer": {"material": "Ge", "cell": "four atoms", "unstrained_a_by_Vegards_law_A": 5.65, "mean_strain_in_plane_percent": -0.21, "strain_along_growth_axis_percent": 0.13, "mean_tensile_stress_in_plane_GPa": -0.4, "mean_bond_lengths_A": {"Ge–Ge": 2.444}, "band_gap_eV": {"HSE06": 0.795, "HSE06 with spin–orbit coupling": 0.699}, "HSE06_valleys_above_conduction_edge_eV": {"L": [0.04, 0.04, 0.0, 0.0], "Γ": [0.12], "Δ": [0.25, 0.25, 0.23], "X": [0.45, 0.45, 0.4]}, "r2SCAN_splitting_of_top_two_valence_bands_eV": 0.018, "structure_before_relaxing": {"cell_A": [[3.987, 0.0, 0.0], [0.0, 5.638, 0.0], [0.0, 0.0, 4.0]], "symbols": ["Ge", "Ge", "Ge", "Ge"], "positions_A": [[0.0, 0.0, 1.0], [0.0, 1.41, 3.0], [1.993, 2.819, 3.0], [1.993, 4.228, 1.0]]}, "structure_after_relaxing": {"cell_A": [[3.987, 0.0, 0.0], [0.0, 5.638, 0.0], [0.0, 0.0, 4.0]], "symbols": ["Ge", "Ge", "Ge", "Ge"], "positions_A": [[0.0, 0.001, 1.0], [-0.0, 1.408, 3.0], [1.993, 2.82, 3.0], [1.993, 4.227, 1.0]]}}, "second_layer": {"material": "AlAs0.625P0.375", "cell": "one special quasirandom structure of 32 atoms", "unstrained_a_by_Vegards_law_A": 5.59, "mean_strain_in_plane_percent": 0.86, "strain_along_growth_axis_percent": -0.54, "mean_tensile_stress_in_plane_GPa": 1.5, "mean_bond_lengths_A": {"Al–As": 2.454, "Al–P": 2.392}, "band_gap_eV": {"HSE06": 2.048, "HSE06 with spin–orbit coupling": 1.998}, "HSE06_valleys_above_conduction_edge_eV": {"X": [0.0, 0.0, 0.02], "Δ": [0.15, 0.15, 0.17], "L": [0.89, 0.89, 1.01, 1.01], "Γ": [1.09]}, "splitting_of_top_two_valence_bands_from_its_parents_under_this_strain_eV": 0.075, "small_cells_own_highest_level_above_the_valence_edge_eV": 0.023, "structure_before_relaxing": {"cell_A": [[7.973, 0.0, 0.0], [0.0, 11.276, 0.0], [0.0, 0.0, 7.865]], "symbols": ["Al", "As", "Al", "As", "Al", "As", "Al", "As", "Al", "As", "Al", "As", "Al", "As", "Al", "P", "Al", "As", "Al", "As", "Al", "As", "Al", "P", "Al", "P", "Al", "P", "Al", "P", "Al", "P"], "positions_A": [[0.0, 0.0, 0.983], [0.0, 1.41, 2.949], [1.993, 2.819, 2.949], [1.993, 4.228, 0.983], [0.0, 0.0, 4.916], [0.0, 1.41, 6.882], [1.993, 2.819, 6.882], [1.993, 4.228, 4.916], [0.0, 5.638, 0.983], [0.0, 7.048, 2.949], [1.993, 8.457, 2.949], [1.993, 9.866, 0.983], [0.0, 5.638, 4.916], [0.0, 7.048, 6.882], [1.993, 8.457, 6.882], [1.993, 9.866, 4.916], [3.987, 0.0, 0.983], [3.987, 1.41, 2.949], [5.98, 2.819, 2.949], [5.98, 4.228, 0.983], [3.987, 0.0, 4.916], [3.987, 1.41, 6.882], [5.98, 2.819, 6.882], [5.98, 4.228, 4.916], [3.987, 5.638, 0.983], [3.987, 7.048, 2.949], [5.98, 8.457, 2.949], [5.98, 9.866, 0.983], [3.987, 5.638, 4.916], [3.987, 7.048, 6.882], [5.98, 8.457, 6.882], [5.98, 9.866, 4.916]]}, "structure_after_relaxing": {"cell_A": [[7.973, 0.0, 0.0], [0.0, 11.276, 0.0], [0.0, 0.0, 7.863]], "symbols": ["Al", "As", "Al", "As", "Al", "As", "Al", "As", "Al", "As", "Al", "As", "Al", "As", "Al", "P", "Al", "As", "Al", "As", "Al", "As", "Al", "P", "Al", "P", "Al", "P", "Al", "P", "Al", "P"], "positions_A": [[-0.051, -0.052, 0.983], [-0.016, 1.39, 2.963], [1.999, 2.802, 2.951], [2.011, 4.259, 0.983], [-0.002, -0.097, 4.914], [-0.016, 1.39, 6.865], [1.999, 2.802, 6.878], [2.009, 4.26, 4.914], [-0.001, 5.656, 0.983], [-0.013, 7.08, 2.964], [2.039, 8.441, 2.996], [2.006, 9.849, 0.983], [-0.049, 5.611, 4.914], [-0.013, 7.08, 6.865], [2.039, 8.441, 6.832], [2.008, 9.848, 4.914], [4.035, -0.034, 0.983], [4.002, 1.392, 2.964], [5.973, 2.848, 2.997], [5.963, 4.257, 0.983], [3.989, -0.079, 4.914], [4.002, 1.392, 6.865], [5.973, 2.848, 6.832], [5.963, 4.258, 4.914], [3.99, 5.728, 0.983], [4.002, 7.076, 2.963], [5.936, 8.485, 2.952], [5.966, 9.845, 0.983], [4.034, 5.683, 4.914], [4.002, 7.076, 6.865], [5.936, 8.485, 6.877], [5.966, 9.847, 4.914]]}}, "superlattice_before_relaxing": {"cell_A": [[7.973, 0.0, 0.0], [0.0, 11.276, 0.0], [0.0, 0.0, 31.727]], "symbols": ["Ge", "Ge", "Ge", "Ge", "Ge", "Ge", "Ge", "Ge", "Ge", "Ge", "Ge", "Ge", "Ge", "Ge", "Ge", "Ge", "Ge", "Ge", "Ge", "Ge", "Ge", "Ge", "Ge", "Ge", "Ge", "Ge", "Ge", "Ge", "Ge", "Ge", "Ge", "Ge", "Ge", "Ge", "Ge", "Ge", "Ge", "Ge", "Ge", "Ge", "Ge", "Ge", "Ge", "Ge", "Ge", "Ge", "Ge", "Ge", "Ge", "Ge", "Ge", "Ge", "Ge", "Ge", "Ge", "Ge", "Ge", "Ge", "Ge", "Ge", "Ge", "Ge", "Ge", "Ge", "Al", "As", "Al", "As", "Al", "As", "Al", "As", "Al", "As", "Al", "As", "Al", "As", "Al", "P", "Al", "As", "Al", "As", "Al", "As", "Al", "P", "Al", "P", "Al", "P", "Al", "P", "Al", "P", "Al", "As", "Al", "As", "Al", "As", "Al", "As", "Al", "As", "Al", "As", "Al", "As", "Al", "P", "Al", "As", "Al", "As", "Al", "As", "Al", "P", "Al", "P", "Al", "P", "Al", "P", "Al", "P"], "positions_A": [[0.0, 0.001, 1.0], [0.0, 1.408, 3.0], [1.993, 2.82, 3.0], [1.993, 4.227, 1.0], [0.0, 0.001, 5.0], [0.0, 1.408, 7.0], [1.993, 2.82, 7.0], [1.993, 4.227, 5.0], [0.0, 0.001, 9.0], [0.0, 1.408, 11.001], [1.993, 2.82, 11.001], [1.993, 4.227, 9.0], [0.0, 0.001, 13.001], [0.0, 1.408, 15.001], [1.993, 2.82, 15.001], [1.993, 4.227, 13.001], [0.0, 5.639, 1.0], [0.0, 7.046, 3.0], [1.993, 8.458, 3.0], [1.993, 9.865, 1.0], [0.0, 5.639, 5.0], [0.0, 7.046, 7.0], [1.993, 8.458, 7.0], [1.993, 9.865, 5.0], [0.0, 5.639, 9.0], [0.0, 7.046, 11.001], [1.993, 8.458, 11.001], [1.993, 9.865, 9.0], [0.0, 5.639, 13.001], [0.0, 7.046, 15.001], [1.993, 8.458, 15.001], [1.993, 9.865, 13.001], [3.987, 0.001, 1.0], [3.987, 1.408, 3.0], [5.98, 2.82, 3.0], [5.98, 4.227, 1.0], [3.987, 0.001, 5.0], [3.987, 1.408, 7.0], [5.98, 2.82, 7.0], [5.98, 4.227, 5.0], [3.987, 0.001, 9.0], [3.987, 1.408, 11.001], [5.98, 2.82, 11.001], [5.98, 4.227, 9.0], [3.987, 0.001, 13.001], [3.987, 1.408, 15.001], [5.98, 2.82, 15.001], [5.98, 4.227, 13.001], [3.987, 5.639, 1.0], [3.987, 7.046, 3.0], [5.98, 8.458, 3.0], [5.98, 9.865, 1.0], [3.987, 5.639, 5.0], [3.987, 7.046, 7.0], [5.98, 8.458, 7.0], [5.98, 9.865, 5.0], [3.987, 5.639, 9.0], [3.987, 7.046, 11.001], [5.98, 8.458, 11.001], [5.98, 9.865, 9.0], [3.987, 5.639, 13.001], [3.987, 7.046, 15.001], [5.98, 8.458, 15.001], [5.98, 9.865, 13.001], [7.923, 11.224, 16.984], [7.958, 1.39, 18.964], [1.999, 2.802, 18.952], [2.011, 4.259, 16.984], [7.971, 11.179, 20.915], [7.958, 1.39, 22.866], [1.999, 2.802, 22.879], [2.009, 4.26, 20.915], [7.972, 5.656, 16.984], [7.96, 7.08, 18.965], [2.039, 8.441, 18.997], [2.006, 9.849, 16.984], [7.924, 5.611, 20.915], [7.96, 7.08, 22.866], [2.039, 8.441, 22.833], [2.008, 9.848, 20.915], [4.035, 11.242, 16.984], [4.002, 1.392, 18.964], [5.973, 2.848, 18.998], [5.963, 4.257, 16.984], [3.989, 11.197, 20.915], [4.002, 1.392, 22.866], [5.973, 2.848, 22.833], [5.963, 4.258, 20.915], [3.99, 5.728, 16.984], [4.002, 7.076, 18.964], [5.936, 8.485, 18.953], [5.966, 9.845, 16.984], [4.034, 5.683, 20.915], [4.002, 7.076, 22.866], [5.936, 8.485, 22.878], [5.966, 9.847, 20.915], [7.923, 11.224, 24.847], [7.958, 1.39, 26.827], [1.999, 2.802, 26.815], [2.011, 4.259, 24.847], [7.971, 11.179, 28.778], [7.958, 1.39, 30.729], [1.999, 2.802, 30.742], [2.009, 4.26, 28.778], [7.972, 5.656, 24.847], [7.96, 7.08, 26.828], [2.039, 8.441, 26.86], [2.006, 9.849, 24.847], [7.924, 5.611, 28.778], [7.96, 7.08, 30.729], [2.039, 8.441, 30.696], [2.008, 9.848, 28.778], [4.035, 11.242, 24.847], [4.002, 1.392, 26.827], [5.973, 2.848, 26.861], [5.963, 4.257, 24.847], [3.989, 11.197, 28.778], [4.002, 1.392, 30.729], [5.973, 2.848, 30.696], [5.963, 4.258, 28.778], [3.99, 5.728, 24.847], [4.002, 7.076, 26.827], [5.936, 8.485, 26.816], [5.966, 9.845, 24.847], [4.034, 5.683, 28.778], [4.002, 7.076, 30.729], [5.936, 8.485, 30.741], [5.966, 9.847, 28.778]]}, "superlattice_after_relaxing": {"cell_A": [[7.973, 0.0, 0.0], [0.0, 11.276, 0.0], [0.0, 0.0, 31.727]], "symbols": ["Ge", "Ge", "Ge", "Ge", "Ge", "Ge", "Ge", "Ge", "Ge", "Ge", "Ge", "Ge", "Ge", "Ge", "Ge", "Ge", "Ge", "Ge", "Ge", "Ge", "Ge", "Ge", "Ge", "Ge", "Ge", "Ge", "Ge", "Ge", "Ge", "Ge", "Ge", "Ge", "Ge", "Ge", "Ge", "Ge", "Ge", "Ge", "Ge", "Ge", "Ge", "Ge", "Ge", "Ge", "Ge", "Ge", "Ge", "Ge", "Ge", "Ge", "Ge", "Ge", "Ge", "Ge", "Ge", "Ge", "Ge", "Ge", "Ge", "Ge", "Ge", "Ge", "Ge", "Ge", "Al", "As", "Al", "As", "Al", "As", "Al", "As", "Al", "As", "Al", "As", "Al", "As", "Al", "P", "Al", "As", "Al", "As", "Al", "As", "Al", "P", "Al", "P", "Al", "P", "Al", "P", "Al", "P", "Al", "As", "Al", "As", "Al", "As", "Al", "As", "Al", "As", "Al", "As", "Al", "As", "Al", "P", "Al", "As", "Al", "As", "Al", "As", "Al", "P", "Al", "P", "Al", "P", "Al", "P", "Al", "P"], "positions_A": [[-0.002, 0.01, 1.042], [0.001, 1.514, 2.979], [1.997, 2.934, 3.002], [1.997, 4.262, 0.952], [-0.0, 0.1, 4.983], [-0.0, 1.5, 6.989], [1.994, 2.912, 7.007], [1.992, 4.318, 5.009], [-0.0, 0.093, 8.989], [0.0, 1.504, 10.984], [1.994, 2.919, 11.009], [1.994, 4.322, 9.005], [-0.0, 0.114, 12.987], [-0.009, 1.425, 15.044], [1.996, 2.833, 14.959], [1.992, 4.329, 13.015], [-0.001, 5.669, 1.051], [0.001, 7.149, 2.998], [1.993, 8.564, 2.999], [2.002, 9.878, 0.944], [0.0, 5.731, 4.992], [-0.001, 7.14, 6.99], [1.993, 8.552, 7.0], [1.993, 9.96, 5.002], [-0.0, 5.733, 8.988], [0.001, 7.137, 10.987], [1.993, 8.551, 11.009], [1.994, 9.956, 9.004], [-0.003, 5.748, 12.992], [-0.004, 7.084, 15.031], [1.993, 8.485, 14.95], [1.992, 9.973, 13.004], [3.989, 0.024, 1.065], [3.985, 1.516, 2.999], [5.976, 2.931, 2.988], [5.977, 4.264, 0.937], [3.987, 0.096, 4.991], [3.987, 1.499, 6.992], [5.979, 2.913, 7.001], [5.981, 4.318, 4.999], [3.987, 0.093, 8.99], [3.986, 1.504, 10.983], [5.979, 2.916, 11.005], [5.98, 4.322, 9.002], [3.987, 0.109, 12.981], [3.995, 1.426, 15.028], [5.977, 2.849, 14.956], [5.981, 4.332, 13.007], [3.988, 5.696, 0.984], [3.985, 7.151, 2.968], [5.98, 8.56, 3.002], [5.971, 9.88, 0.951], [3.987, 5.729, 4.972], [3.987, 7.138, 6.98], [5.98, 8.553, 7.006], [5.98, 9.959, 5.004], [3.987, 5.736, 8.988], [3.985, 7.136, 10.998], [5.98, 8.548, 11.022], [5.979, 9.955, 9.014], [3.989, 5.745, 13.009], [3.99, 7.085, 15.055], [5.98, 8.51, 14.995], [5.981, 9.975, 13.021], [7.919, 11.182, 16.986], [7.957, 1.298, 19.001], [1.996, 2.695, 18.964], [2.002, 4.183, 17.018], [7.971, 11.09, 20.939], [7.958, 1.309, 22.88], [1.998, 2.72, 22.875], [2.009, 4.178, 20.911], [7.974, 5.6, 16.985], [7.959, 6.995, 18.988], [2.038, 8.347, 19.012], [2.0, 9.807, 17.026], [7.925, 5.527, 20.932], [7.96, 6.997, 22.879], [2.038, 8.357, 22.838], [2.008, 9.764, 20.922], [4.04, 11.192, 16.967], [4.003, 1.298, 18.985], [5.976, 2.745, 19.022], [5.972, 4.186, 17.032], [3.989, 11.11, 20.932], [4.001, 1.311, 22.877], [5.974, 2.764, 22.836], [5.962, 4.177, 20.924], [3.988, 5.643, 17.053], [4.004, 6.993, 19.02], [5.938, 8.397, 18.964], [5.973, 9.79, 17.011], [4.034, 5.599, 20.949], [4.001, 6.995, 22.887], [5.937, 8.4, 22.877], [5.967, 9.764, 20.921], [7.923, 11.142, 24.855], [7.958, 1.306, 26.837], [1.999, 2.714, 26.8], [2.011, 4.175, 24.839], [7.972, 11.075, 28.774], [7.965, 1.332, 30.694], [1.995, 2.757, 30.735], [2.01, 4.176, 28.747], [7.972, 5.571, 24.856], [7.959, 6.999, 26.836], [2.039, 8.356, 26.845], [2.005, 9.77, 24.842], [7.927, 5.512, 28.777], [7.967, 7.008, 30.717], [2.045, 8.388, 30.698], [2.008, 9.756, 28.754], [4.035, 11.159, 24.855], [4.002, 1.308, 26.839], [5.973, 2.761, 26.847], [5.964, 4.174, 24.842], [3.988, 11.098, 28.783], [3.994, 1.336, 30.714], [5.977, 2.795, 30.687], [5.961, 4.173, 28.749], [3.99, 5.641, 24.854], [4.002, 6.995, 26.823], [5.935, 8.399, 26.789], [5.966, 9.766, 24.834], [4.031, 5.59, 28.761], [3.995, 6.995, 30.696], [5.929, 8.403, 30.698], [5.965, 9.756, 28.736]]}, "run_times": ["r²SCAN+rVV10 relaxation of a strained layer in VASP, 2 runs (4 to 32 atoms): 83 to 828 s each on 16 vCPUs (AMD EPYC).", "r²SCAN and HSE06 levels of a strained layer in VASP, 2 runs (4 to 32 atoms): 285 to 546 s each on 16 vCPUs (AMD EPYC).", "r²SCAN levels of a strained layer, without and with spin–orbit coupling, in VASP, 2 runs (4 to 32 atoms): 57 to 211 s each on 16 vCPUs (AMD EPYC).", "r²SCAN relaxation of the superlattice in VASP (128 atoms): 1,418 s on 60 vCPUs (AMD EPYC)."]}